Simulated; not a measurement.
{"formula": "Sc2Co2Al", "space_group": "Immm", "property": "relaxed structure and formation energy", "method": {"name": "r²SCAN", "program": "dft", "known_error": "On magnetic metals in our tests, it missed measured formation enthalpies by 0.08 eV per atom and volumes by 2% on average. Its competing phases and elements may have used any of our builds. Put on one zero, their energies agreed within 0.13 meV per atom in nine of ten, but about one magnetic run in fifty ended in another state."}, "notes": ["A learned potential took the relaxation's first steps, and DFT finished it. No distortion of lower symmetry was looked for, except any that an order of spins or orbitals brings, so the crystal may be unstable against one.", "The hull is built from a list of measured and predicted phases of these elements, in the same method. Most of those were relaxed by a learned potential and then loosely by DFT, which in a few left the potential's cell as it was.", "In our tests the cohesive energies of 22 transition metals missed by 0.4 eV per atom on average, and a compound carries its elements' errors in proportion.", "The states at the Fermi level are averaged over about 0.1 eV.", "The formation energy is relative to hcp Sc (ferromagnetic in r²SCAN, unlike the real metal; the moments lower that metal by about 40 meV per Sc atom), ferromagnetic fcc Co (lower in r²SCAN than its usual form) and fcc Al.", "Our list of phases has no other structure of this formula, so none was compared.", "r²SCAN puts the magnetic metals Cr, Fe and Co too low in energy beside many of their compounds, so one that has been made can seem unstable, most of all where that element is among its competing phases. In our tests, the formation energies of CoSb, Co₂P, Zr₂Co, HfCo₂, FeGe, FeSi and Cr₃Si lay about 0.1 to 0.2 eV per atom above measured ones, but those of Pt's alloys with Cr or Fe (CrPt₃, FePt, FePt₃ and Fe₃Pt) lay about as far below.", "r²SCAN can give a metal moments that are too large, or that the real one lacks, and can choose the wrong order."], "caution": "Some of these results are doubtful; see the notes after them.", "structure": {"cell": {"a": 4.043, "b": 5.167, "c": 7.607}, "sites": [["Sc", "4i", 0, 0, 0.2928], ["Co", "4g", 0, 0.2822, 0], ["Al", "2b", 0, 0.5, 0.5]], "relaxed_in": "r²SCAN", "before_relaxation": {"source": "a calculated one from the Open Quantum Materials Database", "space_group": "Immm", "cell": {"a": 3.949, "b": 5.246, "c": 7.632}, "sites": [["Sc", "4i", 0, 0, 0.2948], ["Co", "4g", 0, 0.2764, 0], ["Al", "2b", 0, 0.5, 0.5]]}}, "values": {"formation_energy_eV_per_atom": -0.369, "energy_above_hull_meV_per_atom": 37, "cohesive_energy_eV_per_atom": 4.59, "band_gap_eV": 0.0, "states_at_fermi_level_per_eV_per_atom": 0.57, "unenhanced_sommerfeld_coefficient_mJ_per_K2_per_mol_of_atoms": 1.36, "density_g_per_cm3": 4.91, "volume_Å3_per_atom": 15.89, "magnetic_order": "antiferromagnetic", "kind_of_order_is_decided_in_this_method": false, "net_moment_μB_per_formula_unit": 0.0, "dimensions_of_bonding": 3, "is_polar": false, "nearest_neighbours_Å": {"Co–Co": 2.25, "Co–Al": 2.49, "Sc–Co": 2.66}, "neighbours": {"Sc": "6 Co (2 at 2.66 and 4 at 2.80 Å), 4 Al (2 at 3.01 and 2 at 3.03 Å) and 5 Sc (1 at 3.15 and 4 at 3.34 Å)", "Co": "1 Co at 2.25 Å, 2 Al at 2.49 Å and 6 Sc (2 at 2.66 and 4 at 2.80 Å)", "Al": "4 Co at 2.49 Å and 8 Sc (4 at 3.01 and 4 at 3.03 Å)"}, "lowest_mixture_of_other_formulas": [{"formula": "Sc2Co3Al", "space_group": "P6_3/mmc", "share_of_atoms": 0.45, "formation_energy_eV_per_atom": -0.382, "structure_is_from": "Alexandria"}, {"formula": "Sc3Co2Al", "space_group": "P4/mmm", "share_of_atoms": 0.4, "formation_energy_eV_per_atom": -0.393, "structure_is_from": "Alexandria"}, {"formula": "Sc6Co5Al7", "space_group": "P6_3/mcm", "share_of_atoms": 0.15, "formation_energy_eV_per_atom": -0.509, "structure_is_by_analogy": true}], "energy_above_that_mixture_meV_per_atom": 37}, "notes_on_the_results": {"notes": ["The relaxed crystal is itself among the listed phases, one from OQMD.", "The magnetic order is undecided, since the lowest states are too close to rank with confidence."]}, "run_times": {"relaxation_and_ground_state": ["The learned potential PET-OMat, first guess at the structure, which DFT may not use (5 atoms): 14 s on 4 vCPUs (AMD EPYC).", "r²SCAN single point, 14 runs: from 5 s (5 atoms, 144 k-points, spin-polarised) to 2.4 min (20 atoms, 300 k-points, spin-polarised) on 4 vCPUs, summing to 6.8 min.", "r²SCAN relaxation (5 atoms, 576 k-points, spin-polarised, 6 steps): 25 s on 4 vCPUs (Intel Xeon Platinum 8488C).", "r²SCAN relaxation, 2 runs (20 atoms, spin-polarised, 4 steps): 28 s (120 k-points) and 40 s (300 k-points) on 16 vCPUs (AMD EPYC).", "r²SCAN relaxation (10 atoms, 576 k-points, spin-polarised, 5 steps): 4 s on one H100 GPU.", "r²SCAN single point, 3 runs (spin-polarised, light settings): from 43 s (5 atoms, 576 k-points) to 2.3 min (20 atoms, 144 k-points) on 4 vCPUs, summing to 4.6 min.", "r²SCAN single point with band energies (10 atoms, 576 k-points, bands at 250 k-points, spin-polarised): 40 s on 4 vCPUs (Intel Xeon 6975P-C).", "Together these used 69 vCPU-minutes and 4 s of an H100."]}}